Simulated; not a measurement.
{"title": "The resistivity that dilute Sc adds to Nb", "method": "Plane-wave PAW DFT in our DFT code, at 570 eV with a Fermi–Dirac smearing of 0.1 eV. In a small cell of 64 sites, r²SCAN relaxed each defect from one or more shaken starts with no symmetry, and the lowest end was searched for lower electronic and magnetic states in each functional but LAK, which is run without spin, and only where r²SCAN finds no moment. A moment that gains under 0.01 eV is dropped. That form, and up to two within 0.2 eV of it, were then relaxed with their symmetry held in a large cell of 216 sites at the crystal's own lattice, which chose between them. The resistivity is that of a lone defect in the infinite metal, to all orders in the large cell's self-consistent potential (on 4×4×4 k-points), and is averaged over its equivalent sites and orientations. One at.% is one defect for each 100 of the crystal's atoms. PBEsol, RPBE and LAK take the same structure, scaled to their own volume of the crystal. It's the cold, dilute limit, with no phonons, clusters or Kondo effect, and with no spin–orbit coupling unless that is named.", "our tests": "In our r²SCAN tests on about ten symmetric defects in six good metals, a denser mesh or a smearing of 0.04 eV changed the resistivity by at most 2%, and a cell of half the size by at most 4% (or 5% for one very weak scatterer). On 28 impurities' places, about twice as many fresh starts of the same kinds found nothing lower by more than about 0.01 eV, but other kinds of start often did. The functionals' spread is no bound on the error. Where H, B, C, N, O, F, P, S, Cl or Ar stands for a host atom, it was also searched from farther off that site. That found a lower form or pair at about one site in five, as their records say. Other guests had that search only in a few roomy hosts. About 600 of the searched sites also had a wider search in VASP, which led to a still lower form or pair at about 4% of them, so some of the rest probably have one too.", "lab check": "This method passed its lab check on elemental metals. The main method differed from the measured residual resistivities of 67 solutes and vacancies, in 12 elemental metals, by 30% on average, where our limit for passing is 35%. The 6 vacancies were off by a factor of 1.6 on average (5 too high), and the 12 solutes in cobalt by a factor of 1.6 on average (11 too low). The worst was a magnetic solute, too low by a factor of 4.9 in r²SCAN, but within a quarter in three other functionals. The main method differed from 6 less certain values, among them Ru's only two, by a factor of 2.3 on average. We found no measurement for Rh, Ir or a compound.", "host": {"formula": "Nb", "structure": "bcc", "space group": "Im-3m (229)", "a, b and c in r²SCAN, Å": [3.304, 3.304, 3.304]}, "defects": [{"defect": "Sc on the Nb site", "the added resistivity in the dilute limit, in µΩ·cm per at.%, as a mean over directions": {"r²SCAN": 2.46, "PBEsol": 2.34, "RPBE": 2.52, "LAK": 2.68}, "the methods' range, as % of their mean": 14, "that resistivity from the small cell, in r²SCAN": {"relaxed": 2.61, "with the host's atoms left on their sites": 1.52}, "the relaxed defect, in r²SCAN": {"nearest atoms' distances from it, Å (and those of their sites in the perfect crystal)": ["8 Nb at 2.94 (2.86)", "6 Nb at 3.29 (3.30)"], "largest move of a host atom, Å": 0.08, "swelling of the crystal at a fixed number of sites, Å³, from the stress": 4.0, "Bader charge, e": 1.3}, "search": {"starts": 1}}], "series": ["The resistivity of Sc in place of an atom in conductors for wiring", "The resistivity of foreign atoms on the Nb site of Nb"], "structures, in r²SCAN": {"crystal": {"primitive vectors, Å": [[-1.6522, 1.6522, 1.6522], [1.6522, -1.6522, 1.6522], [1.6522, 1.6522, -1.6522]], "atoms, Å": ["Nb 0 0 0"], "supercell, in primitive vectors": [[6, 0, 0], [0, 6, 0], [0, 0, 6]]}, "Sc on the Nb site": {"place in the crystal, Å": [0.0, 0.0, 0.0], "nearest atoms, from there": ["Sc 0 0 0", "Nb 1.696 1.696 -1.696", "Nb -1.696 -1.696 1.696", "Nb 1.696 -1.696 1.696", "Nb -1.696 1.696 -1.696", "Nb -1.696 1.696 1.696", "Nb 1.696 1.696 1.696", "Nb 1.696 -1.696 -1.696", "Nb -1.696 -1.696 -1.696", "Nb 3.295 0 0", "Nb -3.295 0 0", "Nb 0 3.295 0", "Nb 0 0 3.295", "Nb 0 -3.295 0", "Nb 0 0 -3.295", "Nb 0 -3.313 3.313", "Nb 0 3.313 -3.313", "Nb -3.313 0 3.313", "Nb 3.313 3.313 0", "Nb 3.313 0 3.313", "Nb -3.313 3.313 0", "Nb 0 3.313 3.313", "Nb 0 -3.313 -3.313", "Nb 3.313 0 -3.313", "Nb 3.313 -3.313 0", "Nb -3.313 0 -3.313", "Nb -3.313 -3.313 0"]}}, "run_times": ["r²SCAN relaxation of the perfect crystal in our DFT code (1 atoms): 4 s on 8 vCPUs (AMD EPYC).", "r²SCAN relaxations from several starts, without symmetry, in our DFT code (64 atoms): 872 s on 16 vCPUs (Intel Xeon 6975P-C).", "r²SCAN search for lower electronic states in our DFT code (64 atoms): 691 s on 16 vCPUs (Intel Xeon 6975P-C).", "PBEsol stresses of the perfect crystal, for its volume, in our DFT code (1 atoms): 7 s on 8 vCPUs (AMD EPYC).", "PBEsol search for lower electronic states in our DFT code (64 atoms): 314 s on 16 vCPUs (AMD EPYC).", "RPBE stresses of the perfect crystal, for its volume, in our DFT code (1 atoms): 7 s on 8 vCPUs (AMD EPYC).", "RPBE search for lower electronic states in our DFT code (64 atoms): 980 s on 16 vCPUs (Intel Xeon).", "r²SCAN relaxation in our DFT code (216 atoms): 419 s on 16 vCPUs (Intel Xeon).", "r²SCAN residual resistivity in our DFT code, 3 runs (64 to 216 atoms): 102 to 423 s each on 16 vCPUs (AMD EPYC, AMD EPYC 9755, Intel Xeon).", "PBEsol residual resistivity in our DFT code (216 atoms): 335 s on 16 vCPUs (AMD EPYC 9R45).", "RPBE residual resistivity in our DFT code, in which at least one calculation stopped for want of memory: 263 s on 16 vCPUs (AMD EPYC 9R45).", "RPBE residual resistivity in our DFT code (216 atoms): 24 s on one H100.", "LAK stresses of the perfect crystal, for its volume, in our DFT code (1 atoms): 10 s on 8 vCPUs (AMD EPYC).", "LAK residual resistivity in our DFT code, in which at least one calculation stopped for want of memory: 787 s on 16 vCPUs (Intel Xeon 6975P-C).", "LAK residual resistivity in our DFT code (216 atoms): 30 s on one H100.", "r²SCAN single point on the perfect supercell in our DFT code, 2 runs (64 to 216 atoms): 40 to 60 s each on 16 vCPUs (AMD EPYC, Intel Xeon).", "PBEsol single point on the perfect supercell in our DFT code (216 atoms): 57 s on 16 vCPUs (AMD EPYC).", "RPBE single point on the perfect supercell in our DFT code (216 atoms): 57 s on 16 vCPUs (AMD EPYC).", "r²SCAN stresses of the perfect crystal, for its volume, in our DFT code (1 atoms): 8 s on 8 vCPUs (AMD EPYC)."]}